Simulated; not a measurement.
{"material": "Hf2Si", "structure_type": "CuAl2 type", "space_group": "I4/mcm (140)", "method": "Plane-wave PAW DFT, on a perfect, fully ordered crystal. r²SCAN, PBEsol and RPBE each relaxed it at 0 K within its space group, and searched its primitive cell for a lower electronic or magnetic state. Each keeps its own lattice. The main method is r²SCAN, whose lattice and moments any further method takes, with no such search. Spin–orbit coupling is left out unless it's named. Each film or square line is a flawless single crystal at 295 K, with the bulk's bands, and with walls that are assumed to scatter every electron diffusely. Grain boundaries, liners, surface states and confinement are left out, so the narrowest widths only show that model's limit. It's solved in the relaxation-time approximation, in which each state takes the transport time of the nearest patch of the Fermi surface in the bulk's full Boltzmann solution for scattering by phonons. A mean is over 192 evenly spread orientations, as for long grains in series.", "lab_check": "This model passed its lab check on elemental metals' films. With diffuse faces the main method differed from 16 measured rises in resistivity of thin single-crystal films, of 6 elemental metals and nearly all from one laboratory, by 39% on average (12 too low), where our limit for passing is 50%, and gave about half of the one magnet's. It differed from 12 less certain values by a factor of 1.5 on average. An earlier study of this model missed a stricter limit on more films. Lines are unchecked. No compound has a firm check.", "conventional_cell_by_method": {"r²SCAN": {"a_A": 6.5574, "c_A": 5.1709}, "PBEsol": {"a_A": 6.5096, "c_A": 5.1461}, "RPBE": {"a_A": 6.6288, "c_A": 5.2299}}, "primitive_cell_in_r²SCAN": {"vectors_A": [[-3.2787, 3.2787, 2.5855], [3.2787, -3.2787, 2.5855], [3.2787, 3.2787, -2.5855]], "fractional_sites": [["Hf", 0.3433, 0.1567, 0.5], ["Hf", 0.8433, 0.3433, 0.1866], ["Hf", 0.6567, 0.8433, 0.5], ["Hf", 0.1567, 0.6567, 0.8134], ["Si", 0.25, 0.25, 0.0], ["Si", 0.75, 0.75, 0.0]]}, "largest_difference_from_a_fuller_solution_on_the_Cartesian_axes_at_5_to_20_nm_percent": {"r²SCAN": 2.1, "PBEsol": 2.1, "RPBE": 2.5, "r²SCAN with spin–orbit coupling": 2.0}, "widths_nm": [2, 3, 4, 5, 7, 10, 15, 20, 30, 50], "mean_resistivity_uohm_cm": {"r²SCAN": {"bulk": 27.1, "film": [86.9, 69.2, 59.7, 53.7, 46.5, 40.8, 36.2, 33.8, 31.4, 29.6], "line": [159.0, 116.0, 94.3, 81.1, 65.8, 54.1, 44.9, 40.2, 35.6, 32.0]}, "PBEsol": {"bulk": 26.3, "film": [80.3, 64.2, 55.5, 50.1, 43.6, 38.4, 34.3, 32.2, 30.1, 28.5], "line": [145.0, 106.0, 86.6, 74.6, 60.8, 50.3, 42.0, 37.9, 33.8, 30.6]}, "RPBE": {"bulk": 31.4, "film": [92.2, 74.0, 64.2, 58.1, 50.7, 45.0, 40.3, 37.9, 35.6, 33.8], "line": [163.0, 120.0, 98.5, 85.2, 69.8, 58.1, 48.9, 44.2, 39.7, 36.2]}, "r²SCAN with spin–orbit coupling": {"bulk": 27.9, "film": [88.4, 70.4, 60.8, 54.8, 47.5, 41.7, 37.0, 34.7, 32.3, 30.4], "line": [161.0, 117.0, 95.6, 82.3, 66.9, 55.1, 45.8, 41.1, 36.5, 32.9]}}, "least_and_most_of_the_orientations_tried_in_r²SCAN_uohm_cm": {"film": {"5 nm": [20.0, 69.9], "10 nm": [16.7, 52.2], "20 nm": [15.0, 42.7]}, "line": {"5 nm": [27.0, 102.0], "10 nm": [20.1, 67.5], "20 nm": [16.6, 50.3]}}, "by_top_face_in_r²SCAN_uohm_cm": {"(001), with the current along [100]": {"film": {"5 nm": 58.7, "10 nm": 47.0, "20 nm": 40.5}, "line": {"5 nm": 101.0, "10 nm": 67.4, "20 nm": 50.0}}, "(001), with the current at right angles to [100]": {"film": {"5 nm": 58.7, "10 nm": 47.0, "20 nm": 40.5}, "line": {"5 nm": 101.0, "10 nm": 67.5, "20 nm": 50.1}}, "(100), with the current along [001]": {"film": {"5 nm": 20.5, "10 nm": 16.9, "20 nm": 15.0}, "line": {"5 nm": 27.1, "10 nm": 20.2, "20 nm": 16.7}}, "(100), with the current at right angles to [001]": {"film": {"5 nm": 65.1, "10 nm": 50.8, "20 nm": 42.5}, "line": {"5 nm": 101.0, "10 nm": 67.5, "20 nm": 50.1}}, "(110), with the current along [001]": {"film": {"5 nm": 20.0, "10 nm": 16.7, "20 nm": 15.0}, "line": {"5 nm": 27.0, "10 nm": 20.1, "20 nm": 16.6}}, "(110), with the current at right angles to [001]": {"film": {"5 nm": 60.5, "10 nm": 48.0, "20 nm": 41.0}, "line": {"5 nm": 90.7, "10 nm": 62.5, "20 nm": 47.9}}, "(101), with the current along [11-1]": {"film": {"5 nm": 64.4, "10 nm": 47.1, "20 nm": 37.7}, "line": {"5 nm": 92.2, "10 nm": 60.5, "20 nm": 44.2}}, "(101), with the current at right angles to [11-1]": {"film": {"5 nm": 67.0, "10 nm": 49.3, "20 nm": 39.7}, "line": {"5 nm": 97.1, "10 nm": 63.6, "20 nm": 46.6}}, "(111), with the current along [10-1]": {"film": {"5 nm": 55.0, "10 nm": 41.3, "20 nm": 33.6}, "line": {"5 nm": 81.1, "10 nm": 54.1, "20 nm": 39.9}}, "(111), with the current at right angles to [10-1]": {"film": {"5 nm": 60.1, "10 nm": 45.8, "20 nm": 38.0}, "line": {"5 nm": 96.6, "10 nm": 63.2, "20 nm": 46.2}}}, "mean_resistivity_of_a_10_nm_line": {"range_across_methods_as_percent_of_their_mean": 14.0, "over_copper's_in_the_same_functional": {"r²SCAN": 6.66, "PBEsol": 6.26, "RPBE": 6.69, "r²SCAN with spin–orbit coupling": 6.78}}, "mean_resistivity_of_a_5_nm_line": {"range_across_methods_as_percent_of_their_mean": 13.0, "over_copper's_in_the_same_functional": {"r²SCAN": 5.59, "PBEsol": 5.2, "RPBE": 5.52, "r²SCAN with spin–orbit coupling": 5.67}}, "run_times": ["r²SCAN relaxation of the crystal, with a search for lower electronic states, in the DFT code (6 atoms): 344 s on 16 vCPUs (AMD EPYC).", "PBEsol relaxation of the crystal, with a search for lower electronic states, in the DFT code (6 atoms): 161 s on 32 vCPUs (AMD EPYC).", "RPBE relaxation of the crystal, with a search for lower electronic states, in the DFT code (6 atoms): 450 s on 32 vCPUs (Intel Xeon).", "r²SCAN phonons and phonon-limited resistivity, in the DFT code (6 atoms): 2,871 s on 32 vCPUs (AMD EPYC).", "PBEsol phonons and phonon-limited resistivity, in the DFT code (6 atoms): 1,136 s on 32 vCPUs (AMD EPYC).", "RPBE phonons and phonon-limited resistivity, in the DFT code (6 atoms): 1,209 s on 32 vCPUs (AMD EPYC).", "phonons and phonon-limited resistivity in the DFT code, with no result as it passed its time limit: 18,004 s on 32 vCPUs (AMD EPYC).", "r²SCAN with spin–orbit coupling phonons and phonon-limited resistivity, in the DFT code (6 atoms): 657 s on one H200."]}